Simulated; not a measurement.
{"formula": "Li2WO4", "space_group": "R-3", "property": "relaxed structure and ground state", "method": {"name": "r²SCAN+D4", "program": "dft", "in_general": "The crystal is relaxed with density functional theory in a plane-wave PAW code, using r²SCAN+D4, with spin. That is r²SCAN, a meta-GGA functional, with the D4 correction for dispersion forces. DFT starts from a learned potential's guess (PET-MAD or PET-OMat) where that lies near the starting structure, and from the starting structure too where the guess goes far. A few collinear magnetic orders are tried wherever a moment survives, and the relaxation keeps the starting symmetry unless such an order lowers it. All this is at 0 K, for perfectly ordered crystals, without zero-point energy, spin–orbit coupling or a Hubbard U. D4 adds an attraction between pairs of atoms, whose strength goes by their elements, their numbers of neighbours and their estimated charges, and a term for triples. For many elements the pairs' strength can change abruptly with the number of neighbours, which put steps of up to 40 meV per atom in the energies of their measured crystals as we scaled the cells. Such steps turned up with Be, Na, Mg, K, Ca, Cr, Mn, Fe, Co, Ni, Rb, Sr, Tc, Ru, Pd, In, Sn, Cs, Ba, Eu, Re, Os, Tl and Pb, though seldom with some of them. Smaller ones, of up to about 7 meV per atom, also turned up with some of the other elements, most often Mo and W."}, "values": {"volume_Å3_per_atom": 13.53, "density_g_per_cm3": 4.59, "formation_energy_eV_per_atom": -2.438, "band_gap_eV": 5.64, "least_direct_gap_eV": 5.68, "magnetic_order": "none"}, "structure": {"cell": {"a": 14.338, "c": 9.573}, "sites": [["Li", "18f", 0.0192, 0.2112, 0.4133], ["Li", "18f", 0.0257, 0.2157, 0.0851], ["W", "18f", 0.021, 0.2163, 0.7493], ["O", "18f", 0.001, 0.3289, 0.7479], ["O", "18f", 0.092, 0.217, 0.903], ["O", "18f", 0.0889, 0.215, 0.5942], ["O", "18f", 0.0985, 0.207, 0.2497]], "relaxed_in": "r²SCAN+D4", "starting_structure": "a measured one from the Crystallography Open Database", "before_relaxation": {"space_group": "R-3", "cell": {"a": 14.361, "c": 9.602}, "sites": [["Li", "18f", 0.014, 0.205, 0.409], ["Li", "18f", 0.027, 0.214, 0.089], ["W", "18f", 0.0204, 0.2157, 0.7493], ["O", "18f", 0.001, 0.3285, 0.7498], ["O", "18f", 0.0909, 0.2147, 0.9007], ["O", "18f", 0.097, 0.2205, 0.5972], ["O", "18f", 0.0995, 0.2112, 0.25]]}}, "measured": ["Measured at an unlisted temperature: a = 14.361 Å and c = 9.602 Å (Zachariasen and Plettinger, Acta Crystallographica 14, 229, 1961; COD 2310515). The relaxed volume is 0.6% smaller. In the measured cell, the relaxed fractional coordinates put every atom within 0.11 Å of its measured place."], "notes_on_the_results": {"notes": ["Relaxed Li₂WO₄: space group R-3, 42 atoms in the primitive cell, 13.53 Å³ per atom, 4.59 g/cm³", "Neighbours: Li1 and Li2 have 4 O at 1.93 to 2.00 Å [LiO₄ tetrahedron, angles 99 to 117°]. W has 4 O (3 at 1.78 and 1 at 1.79 Å) [WO₄ tetrahedron]. O1, O2, O3 and O4 have 1 W at 1.78 to 1.79 Å and 2 Li at 1.93 to 2.00 Å. The shortest Li–Li distance is 3.14 Å and Li–W 3.22 Å.", "Formation energy: −2.438 eV per atom, from bcc Li (space group Im-3m), bcc W (space group Im-3m) and O₂ molecules.", "Magnetism: no moments survive from a start with parallel spins.", "Band gap (r²SCAN+D4): 5.64 eV, indirect, from Γ to a point near k = (0.04, 0.96, 0.01). The least direct gap is 5.68 eV, at a point near k = (0.02, 0.87, 0.01). Here k is in the reciprocal axes of the conventional cell."]}, "run_times": {"this_calculation": ["The learned potential PET-MAD, first guess at the structure, which DFT may not use (42 atoms): 15 s on 4 vCPUs (AMD EPYC).", "r²SCAN+D4 single point, 2 runs (42 atoms): 14 s (80 k-points) and 18 s (3×3×3 k-mesh, spin-polarised) on 16 vCPUs (AMD EPYC).", "r²SCAN+D4 relaxation (42 atoms, 3×3×3 k-mesh, 8 steps): 14 s on 16 vCPUs (AMD EPYC).", "r²SCAN+D4 single point with band energies, 3 runs (42 atoms, 3×3×3 k-mesh): from 7 s (bands at 19 k-points) to 11 s (bands at 48 k-points) on 16 vCPUs (AMD EPYC), summing to 27 s.", "Together these used 20 vCPU-minutes."]}}